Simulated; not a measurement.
{"formula": "Ba2SmBiO6", "space_group": "R-3", "property": "band gap", "method": {"name": "HSE06, without phonons or spin–orbit coupling, but for the values that name the coupling", "program": "our DFT code", "known_error": "In our tests on six semiconductors with 4f electrons in the core, HSE06's gap was narrower than the measured one, mostly an edge of absorption, by 0.35 eV on average and by up to 0.6."}, "notes": ["Real 4f levels can lie within the gap, and absorb light below it.", "Coordinates of k are in the reciprocal axes of the conventional cell.", "The remaining notes are on the crystal's structure and ground state.", "Sm is calculated as trivalent, with its 4f electrons held in the core, so their moment and levels are left out. Its PAW file is pslibrary's, regenerated with an added f projector that was set by agreement with VASP.", "Sm's empty 4f level may really lie below the conduction band, and narrow the gap.", "The ground state's values with spin–orbit coupling are our DFT code's without it, plus the changes that VASP finds in r²SCAN, since our DFT code can't add it with our PAW files that hold 4f electrons in the core."], "structure": {"cell": {"a": 6.165, "c": 14.939}, "sites": [["Ba", "6c", 0, 0, 0.2513], ["Sm", "3a", 0, 0, 0], ["Bi", "3b", 0, 0, 0.5], ["O", "18f", 0.0164, 0.4541, 0.2473]], "relaxed_in": "r²SCAN", "starting_structure": "a calculated one from the Alexandria database"}, "values": {"band_gap_eV": 3.71, "gap_type": "indirect", "valence_top_at": "zone-boundary point k = (0.5, 0, 0.5)", "conduction_bottom_at": "zone-boundary point k = (0, 0.5, 1)", "least_direct_gap_eV": 3.76, "least_direct_gap_at": "zone-boundary point k = (0, 0.5, 1)", "band_gap_with_spin_orbit_eV": 3.73, "least_direct_gap_with_spin_orbit_eV": 3.78}, "ground_state": {"method": "r²SCAN", "program": "our DFT code", "energy_above_hull_meV_per_atom": 0, "band_gap_eV": 2.73, "band_gap_with_spin_orbit_eV": 2.75, "magnetic_order_without_4f_moments": "none"}, "notes_on_the_results": {"notes": ["The gap with spin–orbit coupling is HSE06's, plus the 0.02 eV that the coupling adds to the gap in VASP's r²SCAN on this structure. That is only an estimate. The least direct gap with it is estimated in the same way. The coupling can't be added in our DFT code, since our PAW files with 4f electrons in the core are only scalar-relativistic."]}, "run_times": {"this_property": ["Our DFT code, HSE06 single point with band energies (10 atoms, 4×4×4 k-mesh, bands at 2 k-points): 54 s on 16 vCPUs (Intel Xeon)."]}}